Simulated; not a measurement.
{"formula": "Ba2SiSe4", "space_group": "P2_1/c", "property": "electric field gradients and quadrupole couplings", "method": {"name": "r²SCAN+rVV10", "program": "dft", "known_error": "In our tests on 74 crystals, 83 quadrupole couplings of various elements lay typically 10% from the measured ones, and within 25% four times in five, though small ones can be far off."}, "notes": ["The gradients are for atoms at rest. Vzz is the tensor's principal value of largest size. A coupling is the size of eQVzz/h, for the isotope's tabulated quadrupole moment Q (Stone, IAEA, INDC(NDS)-0833, 2021). A site's number counts its element's sites in the structure's order.", "The remaining notes are on the crystal's structure and ground state.", "The gap in r²SCAN+rVV10 is typically 20 to 30% too narrow, by our tests."], "caution": "Some of these results are doubtful; see the notes after them.", "structure": {"cell": {"a": 8.462, "b": 8.95, "c": 12.228, "beta": 114.26}, "sites": [["Ba", "4e", 0.0381, 0.167, 0.3431], ["Ba", "4e", 0.4074, 0.1176, 0.1576], ["Si", "4e", 0.2999, 0.6888, 0.9936], ["Se", "4e", 0.093, 0.6342, 0.4606], ["Se", "4e", 0.2612, 0.0043, 0.6028], ["Se", "4e", 0.2716, 0.6153, 0.809], ["Se", "4e", 0.4366, 0.1981, 0.9017]], "relaxed_in": "r²SCAN+rVV10", "starting_structure": "a guess, made by putting other elements into another crystal's structure, and relaxing or resizing it with learned potentials"}, "values": {"sites": {"Ba1": {"Vzz_1e21_V_per_m2": 10.3, "asymmetry": 0.86, "Vzz_axis": "at 82° to its shortest bond (to Se)", "isotope": "137Ba", "quadrupole_coupling_size_MHz": 58.9, "highest_NQR_line_MHz": 32.8}, "Ba2": {"Vzz_1e21_V_per_m2": 7.21, "asymmetry": 0.53, "Vzz_axis": "at 72° to its shortest bond (to Se)", "isotope": "137Ba", "quadrupole_coupling_size_MHz": 41.1, "highest_NQR_line_MHz": 21.5}, "Si": {"Vzz_1e21_V_per_m2": -0.77, "asymmetry": 0.68}, "Se1": {"Vzz_1e21_V_per_m2": 25.0, "asymmetry": 0.17}, "Se2": {"Vzz_1e21_V_per_m2": 27.6, "asymmetry": 0.21}, "Se3": {"Vzz_1e21_V_per_m2": 25.3, "asymmetry": 0.43}, "Se4": {"Vzz_1e21_V_per_m2": 26.8, "asymmetry": 0.15}}}, "ground_state": {"method": "r²SCAN+rVV10", "program": "dft", "energy_above_hull_meV_per_atom": 25, "magnetic_order": "none"}, "notes_on_the_results": {"notes": ["Where the asymmetry is near 1, Vzz's sign and axis say little.", "The remaining notes are on the crystal's structure and ground state.", "The crystal lies 25 meV per atom above another structure of this formula, one from the Materials Project in space group P2_1/m."]}, "run_times": {"this_property": ["r²SCAN+rVV10 single point with electric field gradients (28 atoms, 54 k-points): 19 s on 16 vCPUs (AMD EPYC)."]}}